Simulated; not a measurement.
{"material": "RuAl(110) on C-ended W₂C(110) (ζ-Fe₂N structure)", "family": "metal films on conducting carbides and nitrides", "design": {"metal": "RuAl(110)", "substrate": "W2C(110):C"}, "interface": "RuAl(110) on C-ended W₂C(110) (ζ-Fe₂N structure)", "metal_structure": "caesium chloride", "model": "A clean film on a clean face, at 0 K. It is strained to a common cell with at least six of its atoms to a layer, and never to a smaller one or a multiple of that, even where the two lattices match, so it usually meets the face at many different sites. The work of adhesion is the work to part them, or twice the metal's surface energy if that is less. The contact angle follows from it by the Young–Dupré equation.", "method": "r²SCAN+rVV10 with PAW at 450 eV, in the DFT code. The learned potential PET-MAD searched for the face's reconstruction and the film's placing, and DFT relaxed the lowest that it found, with the ceramic's lower half held and the film's outer layers rigid. There is no dipole correction. Each material's crystal and surface energy, and an insulator's band edges, were calculated once beforehand, and aren't among this design's timed runs.", "check_against_measurements": {"summary": "The work of adhesion was compared with published wetting, mostly read at second hand (Samsonov 1980, Xiao 1996, Nicholas 1998, Frage 2002, and others). Nearly all is of liquid drops, whose works were divided by 0.78, the median ratio of the liquids' measured tensions to the calculated surface energies. Only six pairs on these crystals were scored, too few for a verdict. Changes between Ag, Cu, Co and Ni on TiN were 0.89 J/m² off, against 1.68 for predicting none. The one change of substrate was 2.7 J/m² off, against a single doubtful angle for Co on ZrN, so the least change is supported only for a change of metal. On TiN and TiC, Ag, Cu, Co and Sn came out 0.5 to 1.2 J/m² too high. Pairs that reacted in the laboratory or were disputed were left out, though some are allowed here, such as Co on TiC. The angle was not scored, and the height is unchecked. Those six are all on the rock salt structure. Two that were found later, Cu on Mo₂C and Ag on Ti₂SnC, were missed by 0.1 and 0.2 J/m². The second was calculated to wet fully, so its value is just twice silver's surface energy. The other structures are unchecked, as are films of Sb, Bi and compounds.", "properties": {"work of adhesion": {"bar": "missed, with an error in a change of 1.30 J/m² where at most 0.45 was allowed, on 4 independent changes where 8 were needed", "least_change_taken_as_resolved": "1.5 J/m²"}}}, "known_limit": "The work to part is the strained film's, while the metal's surface energy is the unstrained one. The contact angle, the cap on the work of adhesion and any interface energy therefore mix the two, and may be biased where the strain changes the film's area by over 5%, as it does in this cell. The size of that bias wasn't calculated.", "warnings": ["This face's ending names its highest atoms, or an ionic crystal's highest cation, which needn't make up its whole outer plane.", "The film is perfectly ordered, and none of its elements is let gather at a face. Its contact angle is only formal."], "work_of_adhesion_J_per_m2": 3.8, "work_to_part_J_per_m2": 3.8, "work_to_part_before_sides_relax_J_per_m2": 4.16, "work_to_part_by_PET_MAD_J_per_m2": 3.35, "given_back_as_sides_relax_J_per_m2": {"film": 0.17, "ceramic": 0.2}, "contact_angle_degrees": 66, "metal_surface_energy_J_per_m2": 2.7, "ceramic_surface_energy_mean_of_both_faces_J_per_m2": 3.34, "first_layer_above_highest_ceramic_atom_angstrom": 1.79, "first_layer_to_nearest_ceramic_atom": {"Al–W": {"least_angstrom": 2.64, "mean_angstrom": 2.76, "film_atoms": 3, "film_atoms_near_the_least": 3, "near_means_within_angstrom": 0.35}, "Al–C": {"least_angstrom": 2.33, "mean_angstrom": 2.64, "film_atoms": 3, "film_atoms_near_the_least": 2, "near_means_within_angstrom": 0.35}, "Ru–W": {"least_angstrom": 2.54, "mean_angstrom": 2.66, "film_atoms": 3, "film_atoms_near_the_least": 3, "near_means_within_angstrom": 0.35}, "Ru–C": {"least_angstrom": 2.04, "mean_angstrom": 2.28, "film_atoms": 3, "film_atoms_near_the_least": 2, "near_means_within_angstrom": 0.35}}, "in_the_top_angstrom_of_a_cell_of_the_bare_face": "4 C and 2 W", "area_angstrom2": 39.9, "film_principal_strains": [0.053, 0.0075], "angle_as_laid_between_film_shortest_in_plane_bond_and_face_shortest_repeat_degrees": 0.0, "k_mesh": [5, 3, 1], "crystals": ["W₂C is indexed in Pbcn, with a = 4.710 Å, b = 6.064 Å, c = 5.195 Å, as DFT relaxed it. It started from the Materials Project's entry mp-2034, which PET-MAD relaxed first.", "RuAl is indexed in Pm-3m, with a = 2.977 Å, as DFT relaxed it. It started from the Crystallography Open Database's entry 1527371, which PET-MAD relaxed first."], "structure_relaxed_by_PET_MAD": {"cell_angstrom": [[0.0, -5.195, 0.0], [7.679, 0.0, 0.0], [0.0, 0.0, 29.332]], "elements": ["W", "W", "C", "C", "C", "C", "W", "W", "W", "W", "W", "W", "W", "W", "C", "C", "C", "C", "W", "W", "W", "W", "W", "W", "W", "W", "C", "C", "C", "C", "W", "W", "W", "W", "W", "W", "Al", "Al", "Al", "Ru", "Ru", "Ru", "Al", "Al", "Al", "Ru", "Ru", "Ru", "Al", "Al", "Al", "Ru", "Ru", "Ru", "Al", "Al", "Al", "Ru", "Ru", "Ru"], "positions_angstrom": [[2.87, -2.084, 15.502], [6.763, -0.538, 15.445], [0.992, -1.318, 15.705], [4.838, -1.359, 15.828], [3.657, -3.966, 14.992], [7.501, -3.905, 14.799], [1.73, -4.725, 14.699], [5.565, -3.117, 14.839], [4.392, -0.42, 13.921], [0.506, -2.216, 13.845], [3.256, -3.034, 12.945], [7.04, -4.773, 12.864], [2.033, -0.412, 12.031], [5.858, -2.19, 12.01], [3.954, -1.29, 12.004], [0.12, -1.318, 11.958], [6.628, -3.887, 11.02], [2.794, -3.896, 11.056], [4.7, -4.77, 11.048], [0.88, -3.032, 11.019], [7.377, -0.422, 10.085], [3.537, -2.176, 10.085], [6.082, -3.032, 9.182], [2.242, -4.761, 9.183], [4.942, -0.327, 8.243], [1.103, -2.272, 8.242], [6.859, -1.285, 8.284], [3.019, -1.313, 8.284], [3.2, -4.058, 5.502], [7.039, -3.735, 5.5], [0.01, -4.768, 7.279], [3.85, -3.025, 7.279], [2.428, -0.471, 6.526], [6.268, -2.126, 6.526], [1.415, -3.071, 5.757], [5.256, -4.722, 5.756], [3.686, -0.96, 17.763], [1.084, -2.853, 17.634], [6.175, -4.394, 17.706], [3.598, -3.601, 17.495], [1.094, -0.29, 17.451], [6.086, -1.854, 17.523], [4.882, -2.77, 19.681], [2.365, -4.5, 19.662], [7.484, -1.033, 19.662], [2.351, -1.914, 19.673], [7.491, -3.625, 19.644], [4.939, -0.155, 19.698], [3.643, -1.037, 21.727], [1.083, -2.769, 21.727], [6.202, -4.5, 21.727], [3.643, -3.634, 21.727], [1.083, -0.171, 21.727], [6.202, -1.903, 21.727], [4.923, -2.769, 23.832], [2.363, -4.5, 23.832], [7.482, -1.037, 23.832], [2.363, -1.903, 23.832], [7.482, -3.634, 23.832], [4.922, -0.171, 23.832]]}, "structure_relaxed_by_DFT": {"cell_angstrom": [[0.0, -5.195, 0.0], [7.679, 0.0, 0.0], [0.0, 0.0, 29.332]], "elements": ["W", "W", "C", "C", "C", "C", "W", "W", "W", "W", "W", "W", "W", "W", "C", "C", "C", "C", "W", "W", "W", "W", "W", "W", "W", "W", "C", "C", "C", "C", "W", "W", "W", "W", "W", "W", "Al", "Al", "Al", "Ru", "Ru", "Ru", "Al", "Al", "Al", "Ru", "Ru", "Ru", "Al", "Al", "Al", "Ru", "Ru", "Ru", "Al", "Al", "Al", "Ru", "Ru", "Ru"], "positions_angstrom": [[2.93, -2.09, 15.519], [6.787, -0.54, 15.437], [1.04, -1.297, 15.713], [4.876, -1.354, 15.804], [3.674, -3.934, 14.906], [7.531, -3.895, 14.777], [1.733, -4.742, 14.658], [5.578, -3.084, 14.773], [4.413, -0.398, 13.874], [0.562, -2.202, 13.835], [3.263, -3.042, 12.908], [7.076, -4.766, 12.859], [2.038, -0.416, 12.009], [5.873, -2.186, 12.003], [3.964, -1.285, 11.977], [0.12, -1.316, 11.946], [6.632, -3.892, 11.019], [2.794, -3.898, 11.038], [4.709, -4.767, 11.035], [0.878, -3.032, 11.019], [7.377, -0.422, 10.085], [3.537, -2.176, 10.085], [6.082, -3.032, 9.182], [2.242, -4.761, 9.183], [4.942, -0.327, 8.243], [1.103, -2.272, 8.242], [6.859, -1.285, 8.284], [3.019, -1.313, 8.284], [3.2, -4.058, 5.502], [7.039, -3.735, 5.5], [0.01, -4.768, 7.279], [3.85, -3.025, 7.279], [2.428, -0.471, 6.526], [6.268, -2.126, 6.526], [1.415, -3.071, 5.757], [5.256, -4.722, 5.756], [3.694, -0.931, 17.769], [1.02, -2.811, 17.604], [6.155, -4.364, 17.686], [3.532, -3.573, 17.543], [1.126, -0.23, 17.444], [6.086, -1.835, 17.511], [4.876, -2.75, 19.673], [2.349, -4.479, 19.686], [7.481, -1.021, 19.647], [2.328, -1.888, 19.646], [7.477, -3.616, 19.631], [4.949, -0.141, 19.689], [3.637, -1.017, 21.712], [1.077, -2.749, 21.712], [6.196, -4.481, 21.712], [3.636, -3.615, 21.712], [1.077, -0.151, 21.712], [6.196, -1.883, 21.712], [4.916, -2.749, 23.817], [2.357, -4.481, 23.817], [7.476, -1.017, 23.817], [2.357, -1.883, 23.817], [7.476, -3.615, 23.817], [4.916, -0.151, 23.817]]}, "run_times": ["search of a film's placings with PET-MAD (60 atoms): 35 s on 16 vCPUs (Intel Xeon).", "r²SCAN+rVV10 relaxation of a slab, 5 runs (24 to 60 atoms): 38 to 203 s each on 16 vCPUs (AMD EPYC)."]}